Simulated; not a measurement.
{"subject": "Segregation of Ca to the coincidence interface of Cu(111) with Ru(0001)", "series": ["Guests at the coincidence interface of Cu(111) with Ru(0001), in which the guest changes", "Ca at the interfaces of Cu (fcc), in which the other material or the faces that meet changes"], "method": "Plane-wave PAW r²SCAN, at a cutoff of 450 eV, with no spin–orbit coupling, zero-point energy or entropy. The periodic cell has 139 sites and one guest for every 0.72 nm² of the interface, 9.1 Å from its images. Its size is fixed, and its second interface, whose atoms are held, is 14.7 Å away across the Cu. The learned potential PET-MAD proposed forms at the interface from 25 starts. r²SCAN relaxed 7 of those forms, mostly the likeliest to be lowest. The perfect crystal, in a cell of 108 sites, was searched likewise. The starts had the guest both on sites and in holes, and an atom that it replaces goes to the perfect crystal. A guest beside a vacancy wasn't tried, and a large one may lie lower there. Nor was it tried on the sites of the Ru or inside that, where it may lie lower. Relaxations ran to 0.015 eV/Å, looser than the program's default, on 6 k-points with a Gaussian smearing of 0.25 eV. Each energy is a single point on 35 k-points, at a smearing of 0.15 eV, with a search for lower electronic states, extrapolated to no smearing. In those the program solves a few k-points and interpolates to the rest, which isn't its default, and the search's trials take a coarser mesh. The other cells' meshes are about as dense. The other methods are such single points on r²SCAN's lowest structures, scaled to their own volume of Cu: PBEsol (360 eV, lengths × 0.9964) and RPBE (360 eV, lengths × 1.0269). Neighbours are an element's atoms up to 1.25 times as far as its nearest. A segregation energy is a form's energy less that of the guest's lowest form in the perfect crystal, so a negative one means that the interface binds it. Whether the guest would dissolve or precipitate isn't tested.", "known_errors": "In our tests on 6 cases at interfaces, twice the area moved the lowest segregation energy by 0.04 eV on average (8% of the mean size, and at most 0.11 eV), and the change in the work of separation by 0.07 eV on average (8% of the mean size, and at most 0.18 eV). Harder searches on other potentials found a form over 0.05 eV lower, in the bulk or at the interface, in none of 20 random cases, and on the faces in 4 of 20. None of those tests had a compound wire or SiO2. ", "lab_check": "Too few measurements could be compared to pass or fail our segregation energies at interfaces. Against the only one, a loosely measured enthalpy at Al's interface with Al₂O₃, r²SCAN bound the guest too weakly, by 57% of the measured size.", "clean_interface": {"method": "r²SCAN", "surface_cells_of_wire_and_partner": [13, 12], "angle_between_their_shortest_lattice_vectors_deg": 16.1, "wire_strain_percent": 0, "partner_principal_strains_percent": [-2.7, -2.7], "wire_thickness_A": 14.7, "partner_thickness_A": 8.7, "wire_atoms_in_a_full_layer": 13, "wire_atoms_added_at_the_interface": 0, "wires_outer_layers": [{"atoms": 13, "spacing_from_the_partners_first_layer_A": 2.29}], "pairs_across_the_interface": {"Cu-Ru": {"shortest_A": 2.47, "within_3.34_A": {"pairs_per_nm2": 58.4, "mean_A": 2.85}}}, "work_of_separation_J_m2": 3.27, "work_of_parting_one_layer_within_the_wire_J_m2": 3.22, "found_by": "learned potentials' searches over translations and the number of the wire's atoms, with the lowest forms relaxed in r²SCAN. The orientation and termination were chosen, and the interface was kept sharp."}, "in_the_perfect_crystal": [{"form": "in place of Cu", "r²SCAN": {"site_without_the_guest": {"neighbours": "12 Cu at a mean 2.53 Å", "Voronoi_volume_A3": 11.4}, "guest_to_neighbours_A": {"Cu": [2.67, 2.67, 2.67, 2.67, 2.67, 2.67, 2.67, 2.67, 2.67, 2.67, 2.67, 2.67]}, "guest_Voronoi_volume_A3": 13.4, "largest_move_of_the_host_A": 0.14, "guest_Bader_charge_e": 1.2}}], "at_the_interface": [{"form": "in place of Cu, 1.2 Å from the plane (the roomiest site)", "such_places_per_nm2": 4.17, "r²SCAN": {"site_without_the_guest": {"neighbours": "9 Cu at a mean 2.52 Å and 1 Ru at a mean 2.47 Å", "Voronoi_volume_A3": 12.2}, "guest_to_neighbours_A": {"Ru": [2.49], "Cu": [2.67, 2.68, 2.68, 2.69, 2.69, 2.7, 2.7, 2.7, 2.7]}, "guest_Voronoi_volume_A3": 14.5, "largest_move_of_the_host_A": 0.38, "guest_Bader_charge_e": 1.19, "segregation_energy_eV": -0.54}}, {"form": "in place of Cu, 1.1 Å from the plane", "such_places_per_nm2": 4.17, "r²SCAN": {"site_without_the_guest": {"neighbours": "9 Cu at a mean 2.53 Å and 3 Ru at a mean 2.80 Å", "Voronoi_volume_A3": 12.2}, "guest_off_that_site_A": 0.4, "guest_to_neighbours_A": {"Ru": [2.54, 3.11], "Cu": [2.63, 2.64, 2.66, 2.68, 2.69, 2.7, 2.7, 2.71, 2.73]}, "guest_Voronoi_volume_A3": 14.3, "largest_move_of_the_host_A": 0.6, "guest_Bader_charge_e": 1.19, "segregation_energy_eV": -0.35}}, {"form": "in place of Cu, 1.1 Å from the plane", "such_places_per_nm2": 4.17, "r²SCAN": {"site_without_the_guest": {"neighbours": "9 Cu at a mean 2.54 Å and 3 Ru at a mean 2.73 Å", "Voronoi_volume_A3": 12.2}, "guest_to_neighbours_A": {"Cu": [2.57, 2.65, 2.66, 2.66, 2.69, 2.7, 2.7, 2.7, 2.73], "Ru": [2.66, 2.93, 3.01]}, "guest_Voronoi_volume_A3": 14.1, "largest_move_of_the_host_A": 0.27, "guest_Bader_charge_e": 1.19, "segregation_energy_eV": -0.24}}, {"form": "in place of Cu, 1.1 Å from the plane", "such_places_per_nm2": 4.17, "r²SCAN": {"site_without_the_guest": {"neighbours": "9 Cu at a mean 2.54 Å and 3 Ru at a mean 2.81 Å", "Voronoi_volume_A3": 12.2}, "guest_to_neighbours_A": {"Cu": [2.59, 2.63, 2.64, 2.66, 2.69, 2.7, 2.7, 2.71, 2.72], "Ru": [2.61, 2.93, 3.26]}, "guest_Voronoi_volume_A3": 14.1, "largest_move_of_the_host_A": 0.47, "guest_Bader_charge_e": 1.19, "segregation_energy_eV": -0.18}}, {"form": "in place of Cu, 3.2 Å from the plane", "such_places_per_nm2": 4.17, "r²SCAN": {"site_without_the_guest": {"neighbours": "12 Cu at a mean 2.54 Å", "Voronoi_volume_A3": 11.5}, "guest_to_neighbours_A": {"Cu": [2.62, 2.64, 2.65, 2.65, 2.66, 2.66, 2.68, 2.69, 2.7, 2.71, 2.71, 2.73]}, "guest_Voronoi_volume_A3": 13.5, "largest_move_of_the_host_A": 0.25, "guest_Bader_charge_e": 1.2, "segregation_energy_eV": -0.09}}, {"form": "in place of Cu, 1.1 Å from the plane", "such_places_per_nm2": 1.39, "r²SCAN": {"site_without_the_guest": {"neighbours": "9 Cu at a mean 2.54 Å and 3 Ru at a mean 2.68 Å", "Voronoi_volume_A3": 12.0}, "guest_to_neighbours_A": {"Cu": [2.61, 2.62, 2.63, 2.67, 2.67, 2.67, 2.7, 2.71, 2.71], "Ru": [2.8, 2.82, 2.85]}, "guest_Voronoi_volume_A3": 13.9, "largest_move_of_the_host_A": 0.22, "guest_Bader_charge_e": 1.18, "segregation_energy_eV": 0.02}}, {"form": "in place of Cu, 3.3 Å from the plane (the tightest site)", "such_places_per_nm2": 1.39, "r²SCAN": {"site_without_the_guest": {"neighbours": "12 Cu at a mean 2.52 Å", "Voronoi_volume_A3": 11.3}, "guest_to_neighbours_A": {"Cu": [2.65, 2.65, 2.65, 2.65, 2.66, 2.66, 2.66, 2.67, 2.67, 2.67, 2.67, 2.67]}, "guest_Voronoi_volume_A3": 13.3, "largest_move_of_the_host_A": 0.2, "guest_Bader_charge_e": 1.19, "segregation_energy_eV": 0.11}}], "lowest_form": {"segregation_energy_eV": {"r²SCAN": -0.54, "PBEsol": -0.49, "RPBE": -0.49}, "agreement": "The methods agree on the sign. In r²SCAN, PBEsol and RPBE the interface binds the guest. They span 0.05 eV, or 9% of the largest."}, "cohesion": {"method": "The cell is parted between its two materials by 13 Å of vacuum, with a dipole correction, and relaxed. The change in the work of separation is the guest's energy on the faces less that in its lowest form at the interface (Rice and Wang's measure), so a positive one strengthens it and a negative one embrittles it. This is ideal brittle parting, with no plasticity, and it matters only as far as the guest gathers there. r²SCAN relaxed 4 of the potential's forms on the faces. The two materials stay joined at the cell's second interface.", "lab_check": "This sort missed its lab check, of the sign of a guest's effect on adhesion. With the guest in the lowest form that counted on either face, r²SCAN (in some cases r²SCAN+rVV10) had the right sign in 12 of 13 cases where it lowers a measured adhesion, and in 6 of 11 where it raises one (3 of 11 before we found values on oxides' faces unsound, and stopped counting them). With the guest kept on the wire's face those were 9 of 13 and 9 of 11. Most of the measurements are loose, and a bare face can be far more reactive than a real one.", "doubts": ["Some of these results are doubtful; see the notes after them."], "with_the_guest_on_the_face_of_the_wire": {"form": "in place of Cu, 1.3 Å beyond the outermost plane of the face of Cu", "r²SCAN": {"site_without_the_guest": {"neighbours": "9 Cu at a mean 2.52 Å"}, "guest_off_that_site_A": 1.29, "guest_to_neighbours_A": {"Cu": [2.89, 2.89, 2.89, 2.89, 2.9, 2.9, 3.59, 3.6, 3.6]}, "largest_move_of_the_host_A": 0.08, "guest_Bader_charge_e": 1.38, "change_in_work_function_eV": -1.3, "segregation_energy_eV": -2.43}, "change_in_work_of_separation_eV_per_guest": {"r²SCAN": -1.89, "PBEsol": -1.88, "RPBE": -1.41}, "at_this_coverage": {"r²SCAN": {"J_m2": -0.42, "percent_of_the_clean_work": -12.9}}, "agreement": "The methods agree on the sign. In r²SCAN, PBEsol and RPBE it lowers the work of this parting, which isn't the easiest. They span 0.48 eV, or 25% of the largest."}, "with_the_guest_on_the_face_of_the_other_material": {"form": "added, 2.4 Å beyond the outermost plane of the face of Ru", "r²SCAN": {"guest_to_neighbours_A": {"Ru": [2.85, 2.85, 2.86]}, "largest_move_of_the_host_A": 0.04, "guest_Bader_charge_e": 1.31, "change_in_work_function_eV": -2.42, "segregation_energy_eV": -2.96}, "change_in_work_of_separation_eV_per_guest": {"r²SCAN": -2.41, "PBEsol": -2.44, "RPBE": -1.9}, "at_this_coverage": {"r²SCAN": {"J_m2": -0.54, "percent_of_the_clean_work": -16.4}}, "agreement": "The methods agree on the sign. In r²SCAN, PBEsol and RPBE it lowers the work of separation of the interface. They span 0.54 eV, or 22% of the largest."}, "notes_on_the_results": {"doubts": ["The clean Cu parts more easily within itself, so this isn't where the joint would break, and its own atoms may also gain by staying on the other face."]}}, "structure": {"about": "The lowest form at the interface, relaxed in r²SCAN, in Å, from the guest outwards. The interface is normal to z.", "cell": [[8.849, 2.189, 0.0], [-6.32, 6.568, 0.0], [0.0, 0.0, 23.36]], "atoms": "Ca 0.00 0.00 0.00; Ru -0.15 0.23 2.48; Cu 1.42 -2.26 -0.05; Cu -1.28 -2.35 -0.02; Cu 2.67 0.19 -0.09; Cu -1.47 2.25 -0.09; Cu 0.00 -1.54 -2.21; Cu -2.70 -0.06 -0.06; Cu 1.20 2.42 -0.13; Cu -1.34 0.76 -2.22; Cu 1.31 0.79 -2.23; Ru 0.45 -2.35 2.27; Ru 2.36 -0.58 2.27; Ru -2.06 -1.57 2.26; Ru 1.78 2.00 2.27; Cu 2.51 -1.40 -2.10; Cu -2.49 -1.47 -2.08; Cu -0.07 2.91 -2.13; Ru -2.65 0.97 2.25; Ru -0.72 2.76 2.26; Cu 3.77 -2.06 0.01; Cu -3.82 2.15 0.02; Cu 1.25 -3.66 -2.10; Cu -3.80 0.75 -2.11; Cu 2.53 2.93 -2.13; Cu -1.26 -0.76 -4.20; Cu -1.29 -3.71 -2.09; Cu 1.27 -0.75 -4.20; Cu 0.00 1.44 -4.21; Cu 3.85 0.77 -2.12; Cu -2.59 2.97 -2.11; Ru 0.92 -0.91 4.43; Ru -1.65 -0.16 4.44; Ru 0.29 1.70 4.43; Ru 3.01 -3.09 2.26; Ru -1.38 -4.16 2.27; Cu 5.10 0.03 0.03; Cu -2.55 1.47 -4.22; Cu 2.57 1.45 -4.22; Cu -0.01 -2.98 -4.20; Cu -5.16 0.13 0.00; Ru -4.56 -0.91 2.26; Ru -1.00 -2.71 4.40; Ru 2.81 0.93 4.38; Ru -2.25 2.41 4.39; Ru 4.92 -1.27 2.29; Cu 5.04 -1.44 -2.08; Cu 1.26 3.61 -4.17; Cu -3.76 -0.74 -4.17; Cu 2.51 -2.92 -4.17; Cu -1.28 3.64 -4.17; Cu -2.53 -2.95 -4.15; Cu 3.80 -0.74 -4.16; Ru 1.54 -3.44 4.39; Ru 3.44 -1.62 4.41; Ru -5.19 1.66 2.27; Ru -3.52 -1.98 4.41; Ru -4.15 0.57 4.39; Cu 0.01 -0.05 -6.25; Ru -0.14 0.22 6.55; Cu 6.19 -2.21 0.03; Cu -6.31 2.27 0.01; Cu -5.05 1.44 -4.18; Cu 1.29 2.14 -6.25; Cu -2.51 -0.04 -6.24; Cu -1.25 2.16 -6.25; Cu -1.26 -2.24 -6.23; Cu 2.54 -0.05 -6.24; Cu 1.26 -2.24 -6.24; Ru 2.38 -0.50 6.54; Ru 0.48 -2.34 6.56; Ru 1.75 2.04 6.54; Ru -2.04 -1.61 6.58; Ru -2.68 0.96 6.56; Ru -0.79 2.78 6.56; Cu -3.79 2.15 -6.26; Cu 3.79 -2.23 -6.23; Ru 5.97 -2.33 4.41; Ru 3.00 -3.06 6.55; Ru -1.42 -4.17 6.57; Cu -5.02 -0.05 -6.25; Cu 5.07 -0.05 -6.21; Ru -4.58 -0.87 6.55; Ru -6.68 1.31 4.38; Ru 4.90 -1.23 6.57; Cu -1.24 0.68 -8.30; Cu 1.29 0.65 -8.30; Cu 0.01 -1.53 -8.29; Ru -5.21 1.67 6.55; Ru 0.92 -0.88 8.66; Cu 0.04 2.85 -8.29; Cu -2.50 -1.53 -8.27; Cu 2.53 -1.54 -8.29; Ru -1.60 -0.15 8.67; Ru 0.24 1.68 8.66; Cu -6.31 2.12 -6.24; Ru -0.98 -2.73 8.66; Cu -2.51 2.86 -8.31; Cu 2.57 2.83 -8.30; Cu -3.75 0.66 -8.31; Cu 3.82 0.64 -8.28; Cu 6.33 -2.24 -6.22; Ru 2.79 0.99 8.66; Cu -1.24 -3.73 -8.27; Cu 1.28 -3.73 -8.31; Ru -2.29 2.43 8.68; Ru 3.41 -1.56 8.67; Ru 1.53 -3.45 8.68; Ru -3.51 -1.92 8.66; Ru -4.14 0.61 8.68; Cu 5.07 -1.54 -8.26; Cu -1.25 -0.78 -10.33; Cu 0.06 1.38 -10.36; Cu 1.27 -0.82 -10.36; Ru 5.90 -2.32 8.66; Cu 2.57 1.33 -10.36; Cu 0.03 -3.00 -10.34; Cu -2.49 1.38 -10.38; Cu 0.00 -0.08 10.91; Cu -1.21 3.55 -10.33; Cu 1.35 3.54 -10.32; Cu -2.49 -3.02 -10.27; Cu 3.79 -0.87 -10.32; Cu -3.77 -0.85 -10.33; Ru -6.72 1.30 8.67; Cu 2.54 -3.03 -10.38; Cu -1.15 2.04 10.93; Cu 1.39 2.08 10.91; Cu 2.56 -0.21 10.91; Cu 1.29 -2.26 10.93; Cu -2.61 -0.14 10.96; Cu -1.29 -2.21 11.05; Cu -5.00 1.34 -10.38; Cu -3.74 2.06 10.90; Cu 3.92 -2.44 10.96; Cu -5.05 -0.19 10.93; Cu 5.05 -0.26 11.05; Cu -6.21 2.18 10.96; Cu 6.51 -2.31 11.05"}, "run_times": ["relaxations with the learned potential PET-MAD, which propose the guest's sites, 3 runs (108 to 139 atoms): 128 to 448 s each on 16 vCPUs (AMD EPYC).", "r²SCAN relaxation, 16 runs (108 to 139 atoms): 95 to 1,702 s each on 8 vCPUs (AMD EPYC, AMD EPYC 9755, Intel Xeon).", "r²SCAN single point, with a search for lower electronic states, in the DFT code, 12 runs (108 to 140 atoms): 354 to 2,431 s each on 16 vCPUs (AMD EPYC, AMD EPYC 9755, Intel Xeon, Intel Xeon 6975P-C).", "PBEsol stresses of the perfect crystal, for its lattice, in the DFT code (1 atoms): 4 s on 16 vCPUs (AMD EPYC).", "PBEsol single point, with a search for lower electronic states, in the DFT code, 2 runs (108 atoms): 319 to 451 s each on 8 vCPUs (AMD EPYC).", "RPBE stresses of the perfect crystal, for its lattice, in the DFT code (1 atoms): 5 s on 16 vCPUs (AMD EPYC).", "RPBE single point, with a search for lower electronic states, in the DFT code, 2 runs (108 atoms): 466 s each on 8 vCPUs (AMD EPYC).", "PBEsol single point, with a search for lower electronic states, in the DFT code (139 atoms): 515 s on 16 vCPUs (AMD EPYC).", "PBEsol single point, with a search for lower electronic states, in the DFT code, 3 runs (139 to 140 atoms): 26 to 43 s each on one H100.", "RPBE single point, with a search for lower electronic states, in the DFT code (139 atoms): 896 s on 16 vCPUs (AMD EPYC 9755).", "RPBE single point, with a search for lower electronic states, in the DFT code, 2 runs (139 atoms): 28 to 43 s each on one H200.", "r²SCAN relaxation, 5 runs (139 to 140 atoms): 257 to 787 s each on 16 vCPUs (Intel Xeon, Intel Xeon 6975P-C).", "r²SCAN single point, with a search for lower electronic states, in the DFT code (139 atoms): 81 s on one H100.", "PBEsol single point, with a search for lower electronic states, in the DFT code (139 atoms): 40 s on one H200.", "RPBE single point, with a search for lower electronic states, in the DFT code, 2 runs (139 to 140 atoms): 43 to 46 s each on one H100."]}